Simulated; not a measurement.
{"formula": "Li4ErTm3Te8", "space_group": "R-3m", "property": "refractive index and optical absorption", "method": {"name": "r²SCAN+rVV10 by independent particles, moved to HSE06's gap, without excitons, local fields, phonons or spin–orbit coupling", "program": "our DFT code", "known_error": "We have no test with 4f electrons held in the core, and in our tests on 54 other crystals with direct gaps over 1.2 eV, it missed the refractive index measured below the gap by 3% on average."}, "notes": ["If p, d or f levels of Te form a band edge, spin–orbit coupling mixes them, which can brighten a weak or forbidden transition, though not one that parity forbids. The 4f electrons of Er and Tm are held in the core, so every transition from or to them is missing, and the real crystal can absorb light below these onsets.", "Spin–orbit coupling, which is left out, narrows the band gap by an estimated 0.31 eV, and may move the onsets by as much. A solar cell's efficiency could be far from this one.", "The onsets share the error of HSE06's gap. In our tests on six semiconductors with 4f electrons in the core, HSE06's gap was narrower than the measured one, mostly an edge of absorption, by 0.35 eV on average and by up to 0.6.", "The remaining notes are on the crystal's structure and ground state.", "Er and Tm are calculated as trivalent, with their 4f electrons held in the core, so those moments and levels are left out. Their PAW files are pslibrary's, regenerated with an added f projector that was set by agreement with VASP.", "Tm's empty 4f level may really lie below the conduction band, and narrow the gap.", "The gap in r²SCAN+rVV10 is typically 20 to 30% too narrow, by our tests.", "With spin–orbit coupling a gap in r²SCAN+rVV10 is usually too narrow, so it needn't be nearer the real one than the gap without.", "The ground state's values with spin–orbit coupling are our DFT code's without it, plus the changes that VASP finds in r²SCAN, since our DFT code can't add it with our PAW files that hold 4f electrons in the core."], "caution": "The crystal's structure or ground state is in some doubt; see the notes after the results.", "values": {"refractive_index_at_long_wavelengths": 2.76, "electronic_permittivity": 7.6, "refractive_index_at_589_nm": 3.11, "refractive_index_at_589_nm_by_polarisation": {"across c": 3.19, "along c": 2.93}, "birefringence_at_long_wavelengths": 0.137, "birefringence_at_589_nm": 0.265, "abbe_number": null, "onset_of_direct_absorption_at_1_per_μm_eV": 2.9, "onset_above_band_gap_eV": 1.29, "onset_of_direct_absorption_at_10_per_μm_eV": 2.98, "direct_absorption_at_589_nm_per_μm": 0, "efficiency_of_an_ideal_solar_cell_0.5_μm_thick_by_direct_absorption_percent": 3.0}, "structure": {"cell": {"a": 8.547, "c": 20.993}, "sites": [["Li", "3a", 0, 0, 0], ["Li", "9e", 0.5, 0, 0], ["Er", "3b", 0, 0, 0.5], ["Tm", "9d", 0.5, 0, 0.5], ["Te", "6c", 0, 0, 0.2505], ["Te", "18h", 0.1662, 0.8338, 0.0827]], "relaxed_in": "r²SCAN+rVV10", "starting_structure": "a calculated one from the Alexandria database"}, "ground_state": {"method": "r²SCAN+rVV10", "program": "our DFT code", "energy_above_hull_meV_per_atom": 3, "magnetic_order_without_4f_moments": "none"}, "notes_on_the_results": {"notes": ["Every transition is moved up by 0.31 eV, which makes the least direct gap 1.61 eV, as in HSE06. That is also its band gap. The calculated cell is nearly 4 copies of a smaller one, whose bands it folds together, so the least direct gap here may be an indirect gap of that smaller cell.", "The transition across r²SCAN+rVV10's least direct gap, at Γ in this cell's folded zone, is forbidden or nearly so: its Kane energy 2|p|²/m is under 0.01 eV. The first transition at that point whose mean Kane energy is 1 eV or more lies 1.30 eV higher.", "Direct absorption that is under 1 per μm, but can still matter in a thick piece, begins at the least direct gap of 1.61 eV.", "The polarisations' onsets lie close together: their spread, from where one reaches 1 per μm to where all do, is 0.04 eV.", "Up to 9 eV, the mean ε₂, smoothed by 0.1 eV, has peaks of 18 at 3.2 eV and 12 at 5.9 eV.", "The mean index rises by 0.4222 from 656 to 486 nm, for an Abbe number of 5.0, which doesn't count, since the crystal absorbs at or near those wavelengths.", "Sunlight (AM1.5G) offers 25.1 mA/cm² above the band gap of 1.61 eV, of which a film 500 nm thick on a mirror, with no reflection at its front, absorbs 2.6. With only the radiative loss of a perfect absorber with that gap, a film's efficiency would be 3.0%.", "The remaining notes are on the crystal's structure and ground state.", "The ground state's band edges weren't searched for again with spin–orbit coupling, so its gap with that may be too wide."]}, "run_times": {"this_property": ["Our DFT code, HSE06 single point (16 atoms, 50 k-points): 3.4 min on 16 vCPUs (Intel Xeon).", "Our DFT code, r²SCAN+rVV10 single point with independent-particle optics (16 atoms, 50 k-points, 191 bands, k·p interpolation between the k-points): 2.8 min on 4 vCPUs (Intel Xeon).", "Our DFT code, r²SCAN+rVV10 single point with independent-particle optics (16 atoms, 50 k-points, 1 k-point for the optics, 45 empty bands): 69 s on 4 vCPUs (Intel Xeon).", "Together these used 70 vCPU-minutes."]}}